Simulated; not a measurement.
{"material": "amorphous Nb₂O₅ on InSb", "family": "amorphous insulators on silicon, germanium and other cubic channels", "design": {"channel": "InSb", "host": "Nb", "guest": null, "share": 0.5, "nitrogen": 0}, "what": "one periodic stack of amorphous Nb₂O₅ and InSb(001), with two interfaces", "formula": "In48Nb50O137Sb40", "method": "A stack is periodic, with two abrupt interfaces on InSb(001), and has no native oxide, interlayer, hydrogen or fixed charge. Both of the channel's faces end in In. The insulator has just enough extra anions to take the electrons of the faces' cut bonds. The insulator was melted and quenched between the faces by the learned potential PET-MAD, with every mass set to 25 u, under restraints that keep the channel whole, its back bonds free of anions, the anions apart and the film unpolarised. Then r²SCAN relaxed it for up to about eight steps at one k-point, with the channel's inner planes held, and lined up the two sides by the potentials at their atoms. The insulator's edges are medians over 6 cells of the glass alone, which PET-MAD quenched and r²SCAN relaxed. They are from PBE0 with 1/ε∞ of exact exchange, in one snapshot of PET-MAD's zero-point and 300 K vibrations. The channel's edges are HSE06's at r²SCAN's lattice, with the valence edge raised as spin–orbit coupling raises r²SCAN's. The code is our DFT code, but for the channel's lattice and spin–orbit shift and the glass's ε∞, which are VASP's.", "check_against_measurements": {"summary": "This method failed its check, against internal photoemission from one group on 12 channels and photoemission from seven groups on silicon. Between channels, a change in the insulator's conduction edge over the channel's valence edge was 0.68 eV off (root mean square), where 0.5 was allowed and predicting no change gives 0.70. A change of insulator was 0.69 eV off for electrons, against 0.64, and 0.87 for holes, against 0.92. Without silica, both were about twice as far off as predicting no change. Against internal photoemission, the conduction edges of insulators other than silica lay 0.5 eV too low on silicon, on average, and 0.5 eV too high on germanium. Barriers for holes were 0.7 eV too high on average, and Al₂O₃'s and HfO₂'s on silicon 0.9 to 2.3 eV too high. Nine of the alloy channels weren't compared, SiGe among them. The channel's gap, which the barrier for electrons subtracts, is unchecked, as are the density, the permittivity and the bonds.", "properties": {}}, "caveats": ["The potential feels no long-range field, and it sets where the ions near the interface end up, and so the interface's dipole. Melting eight pairs again in r²SCAN moved their mean barriers by up to 0.7 eV, and the standard errors leave that out.", "A stack has a gap if r²SCAN gives it over 0.3 eV at its one k-point. The others are averaged in, and the mean is unsound if they are the majority.", "By our own rule, a cell is partly crystallised if its cations' strongest Bragg peak is over half a perfect crystal's. Glassy ones have 0.15 to 0.4 of it, and some lie between.", "The hybrid's gaps of these glasses can miss those of real films by about 2 eV either way. Silica's is 9.9 eV against a measured 8.9 (Afanas'ev and Stesmans, 2000)."], "caution": "Some of these results are doubtful; see the notes after them.", "this_stack": {"electron_barrier_ev": 1.98, "hole_barrier_ev": 3.272, "r2scan_gap_at_one_k_point_ev": 1.017}, "mean_of_all_stacks": {"electron_barrier_ev": 1.761, "hole_barrier_ev": 3.491, "percent_with_a_gap": 100.0}, "partly_crystallised": false, "strongest_bragg_peak_of_the_cations": 0.186, "mean_atom_of_the_channel_faces": {"bonds_to_insulator_anions": 2.625, "bonds_to_insulator_cations": 0.125, "bonds_along_the_face": 0.0, "share_with_under_four_bonds": 0.0}, "largest_force_left_ev_angstrom": 0.084, "quench_ps": 14.1, "structure_from_learned_potential": {"lattice_angstrom": [[13.113, 0.0, 0.0], [0.0, 13.113, 0.0], [0.0, 0.0, 38.52]], "sites_fractional": [["In", 0.9489, 0.9692, 0.4329], ["In", 0.2297, 0.2878, 0.4248], ["In", 0.9471, 0.4675, 0.4383], ["In", 0.2235, 0.7401, 0.4136], ["In", 0.5164, 0.0218, 0.4196], ["In", 0.7364, 0.2658, 0.4341], ["In", 0.515, 0.5146, 0.4112], ["In", 0.7324, 0.7322, 0.4211], ["Sb", 0.1036, 0.3987, 0.3815], ["Sb", 0.3653, 0.1433, 0.3878], ["Sb", 0.107, 0.8917, 0.3847], ["Sb", 0.3738, 0.6349, 0.377], ["Sb", 0.6384, 0.3724, 0.3796], ["Sb", 0.8714, 0.1288, 0.3844], ["Sb", 0.6279, 0.8776, 0.3801], ["Sb", 0.8817, 0.6163, 0.3868], ["In", 0.0014, 0.2466, 0.3422], ["In", 0.2505, 0.0059, 0.3425], ["In", 0.0017, 0.7509, 0.3414], ["In", 0.2466, 0.4986, 0.3399], ["In", 0.4981, 0.2492, 0.3411], ["In", 0.7589, 0.0058, 0.3404], ["In", 0.5045, 0.7562, 0.3381], ["In", 0.7586, 0.5061, 0.3395], ["Sb", 0.125, 0.125, 0.2979], ["Sb", 0.375, 0.375, 0.2979], ["Sb", 0.125, 0.625, 0.2979], ["Sb", 0.375, 0.875, 0.2979], ["Sb", 0.625, 0.125, 0.2979], ["Sb", 0.875, 0.375, 0.2979], ["Sb", 0.625, 0.625, 0.2979], ["Sb", 0.875, 0.875, 0.2979], ["In", 0.0, 0.0, 0.2553], ["In", 0.25, 0.25, 0.2553], ["In", 0.0, 0.5, 0.2553], ["In", 0.25, 0.75, 0.2553], ["In", 0.5, 0.0, 0.2553], ["In", 0.75, 0.25, 0.2553], ["In", 0.5, 0.5, 0.2553], ["In", 0.75, 0.75, 0.2553], ["Sb", 0.125, 0.375, 0.2128], ["Sb", 0.375, 0.125, 0.2128], ["Sb", 0.125, 0.875, 0.2128], ["Sb", 0.375, 0.625, 0.2128], ["Sb", 0.625, 0.375, 0.2128], ["Sb", 0.875, 0.125, 0.2128], ["Sb", 0.625, 0.875, 0.2128], ["Sb", 0.875, 0.625, 0.2128], ["In", 0.0, 0.25, 0.1702], ["In", 0.25, 0.0, 0.1702], ["In", 0.0, 0.75, 0.1702], ["In", 0.25, 0.5, 0.1702], ["In", 0.5, 0.25, 0.1702], ["In", 0.75, 0.0, 0.1702], ["In", 0.5, 0.75, 0.1702], ["In", 0.75, 0.5, 0.1702], ["Sb", 0.125, 0.125, 0.1277], ["Sb", 0.375, 0.375, 0.1277], ["Sb", 0.125, 0.625, 0.1277], ["Sb", 0.375, 0.875, 0.1277], ["Sb", 0.625, 0.125, 0.1277], ["Sb", 0.875, 0.375, 0.1277], ["Sb", 0.625, 0.625, 0.1277], ["Sb", 0.875, 0.875, 0.1277], ["In", 0.9944, 0.0071, 0.0826], ["In", 0.2422, 0.2594, 0.0865], ["In", 0.9954, 0.5065, 0.0857], ["In", 0.2503, 0.7472, 0.0845], ["In", 0.4984, 0.0037, 0.0877], ["In", 0.757, 0.2451, 0.0843], ["In", 0.4968, 0.5051, 0.0832], ["In", 0.7429, 0.7606, 0.086], ["Sb", 0.1351, 0.3949, 0.044], ["Sb", 0.3593, 0.1158, 0.0486], ["Sb", 0.118, 0.868, 0.042], ["Sb", 0.3697, 0.6274, 0.0389], ["Sb", 0.6133, 0.3576, 0.0447], ["Sb", 0.8736, 0.1274, 0.0359], ["Sb", 0.6318, 0.9042, 0.0429], ["Sb", 0.8423, 0.6088, 0.0504], ["In", 0.0084, 0.2745, 0.0023], ["In", 0.2738, 0.9683, 0.0037], ["In", 0.9685, 0.7361, 0.0125], ["In", 0.2294, 0.5161, 0.9894], ["In", 0.4893, 0.2112, 0.0032], ["In", 0.7104, 0.0314, 0.9863], ["In", 0.5048, 0.7699, 0.0069], ["In", 0.766, 0.4252, 0.9996], ["O", 0.9068, 0.8749, 0.8079], ["Nb", 0.6155, 0.4561, 0.8641], ["O", 0.2532, 0.8524, 0.9336], ["Nb", 0.8884, 0.7578, 0.499], ["Nb", 0.1502, 0.3562, 0.5141], ["O", 0.9206, 0.3507, 0.6127], ["O", 0.9067, 0.2092, 0.9024], ["Nb", 0.9495, 0.3144, 0.5664], ["O", 0.004, 0.0681, 0.474], ["O", 0.897, 0.3151, 0.4404], ["O", 0.5562, 0.7891, 0.4947], ["Nb", 0.933, 0.7757, 0.9139], ["Nb", 0.357, 0.4604, 0.4871], ["Nb", 0.6292, 0.1129, 0.6288], ["O", 0.4939, 0.3887, 0.8433], ["O", 0.2614, 0.5609, 0.4805], ["Nb", 0.8297, 0.8635, 0.756], ["O", 0.312, 0.241, 0.8315], ["O", 0.8282, 0.0831, 0.9531], ["O", 0.4036, 0.2675, 0.9001], ["O", 0.7954, 0.9661, 0.5875], ["O", 0.6122, 0.6229, 0.4401], ["Nb", 0.7957, 0.5098, 0.5193], ["O", 0.8169, 0.1994, 0.7152], ["O", 0.7186, 0.1513, 0.594], ["Nb", 0.6429, 0.1273, 0.8676], ["Nb", 0.9164, 0.7269, 0.8164], ["O", 0.4191, 0.9731, 0.9104], ["Nb", 0.9667, 0.5225, 0.9575], ["O", 0.623, 0.6106, 0.937], ["O", 0.9958, 0.4878, 0.8182], ["O", 0.5667, 0.588, 0.8702], ["O", 0.1063, 0.4589, 0.9541], ["O", 0.8178, 0.7785, 0.6194], ["O", 0.0979, 0.2485, 0.955], ["O", 0.7678, 0.7437, 0.4743], ["O", 0.461, 0.5862, 0.4926], ["Nb", 0.1206, 0.3783, 0.9118], ["O", 0.7851, 0.0613, 0.8754], ["O", 0.4615, 0.0032, 0.5253], ["O", 0.8969, 0.9152, 0.9114], ["Nb", 0.8362, 0.2767, 0.7561], ["O", 0.7914, 0.2045, 0.7937], ["Nb", 0.2242, 0.435, 0.5928], ["O", 0.4927, 0.2151, 0.7871], ["O", 0.1352, 0.4019, 0.6336], ["Nb", 0.2061, 0.8157, 0.5107], ["O", 0.5814, 0.982, 0.4707], ["O", 0.7576, 0.9039, 0.7164], ["Nb", 0.7964, 0.9715, 0.8268], ["Nb", 0.6416, 0.1859, 0.7818], ["Nb", 0.8396, 0.3417, 0.8974], ["O", 0.8483, 0.4179, 0.7709], ["O", 0.6305, 0.1706, 0.9792], ["O", 0.0782, 0.3935, 0.5561], ["O", 0.667, 0.7247, 0.9918], ["O", 0.8354, 0.6082, 0.8253], ["O", 0.7594, 0.7524, 0.9139], ["O", 0.0693, 0.8501, 0.5342], ["O", 0.6662, 0.5929, 0.5194], ["O", 0.1694, 0.6592, 0.872], ["O", 0.6493, 0.1232, 0.4324], ["Nb", 0.0071, 0.9855, 0.724], ["O", 0.6036, 0.9856, 0.8779], ["Nb", 0.7143, 0.0505, 0.4701], ["O", 0.7894, 0.9537, 0.449], ["Nb", 0.1477, 0.1303, 0.9317], ["O", 0.1449, 0.0694, 0.8303], ["Nb", 0.7496, 0.6826, 0.9578], ["O", 0.8727, 0.6241, 0.5262], ["O", 0.632, 0.2933, 0.4772], ["Nb", 0.7736, 0.0561, 0.7111], ["O", 0.4803, 0.1302, 0.8581], ["Nb", 0.1243, 0.6969, 0.5705], ["Nb", 0.1159, 0.6061, 0.4723], ["O", 0.7522, 0.3325, 0.951], ["O", 0.9749, 0.8548, 0.7337], ["O", 0.6994, 0.061, 0.6695], ["O", 0.1251, 0.6679, 0.5219], ["O", 0.9244, 0.0231, 0.5387], ["O", 0.2168, 0.5274, 0.8114], ["O", 0.4182, 0.4378, 0.4449], ["Nb", 0.6633, 0.876, 0.9002], ["Nb", 0.4594, 0.2532, 0.8324], ["Nb", 0.2094, 0.7161, 0.9142], ["O", 0.4073, 0.9152, 0.4473], ["O", 0.0384, 0.0555, 0.917], ["O", 0.4633, 0.3955, 0.5166], ["Nb", 0.4645, 0.0915, 0.5622], ["O", 0.9222, 0.4064, 0.9901], ["Nb", 0.1151, 0.5638, 0.8357], ["O", 0.6997, 0.4545, 0.8258], ["Nb", 0.8544, 0.4664, 0.8166], ["O", 0.0722, 0.7796, 0.9224], ["Nb", 0.0253, 0.1269, 0.7983], ["O", 0.998, 0.2821, 0.5096], ["O", 0.1309, 0.0527, 0.5445], ["O", 0.8565, 0.2131, 0.553], ["O", 0.2602, 0.3512, 0.4743], ["O", 0.9696, 0.2243, 0.7666], ["O", 0.2317, 0.7834, 0.5638], ["O", 0.9308, 0.7507, 0.8661], ["O", 0.5649, 0.3789, 0.9088], ["O", 0.6815, 0.4055, 0.5377], ["O", 0.676, 0.2946, 0.7554], ["O", 0.0253, 0.1852, 0.6553], ["O", 0.1659, 0.0724, 0.6175], ["Nb", 0.5809, 0.6499, 0.4877], ["O", 0.0816, 0.0478, 0.7618], ["O", 0.399, 0.8926, 0.9811], ["Nb", 0.1828, 0.1632, 0.5764], ["O", 0.8173, 0.1602, 0.4707], ["O", 0.9573, 0.8714, 0.4778], ["Nb", 0.8934, 0.8483, 0.5928], ["O", 0.8098, 0.5524, 0.9681], ["O", 0.1156, 0.2426, 0.8893], ["O", 0.3326, 0.1114, 0.5711], ["O", 0.2594, 0.3825, 0.9143], ["O", 0.1294, 0.6098, 0.4247], ["O", 0.5381, 0.2062, 0.5469], ["O", 0.0463, 0.6823, 0.8102], ["O", 0.8464, 0.7276, 0.7701], ["Nb", 0.5839, 0.3239, 0.5201], ["O", 0.3593, 0.7276, 0.9017], ["O", 0.877, 0.7633, 0.9665], ["O", 0.0716, 0.4648, 0.4785], ["O", 0.1095, 0.4619, 0.8746], ["O", 0.5289, 0.0352, 0.6012], ["O", 0.8778, 0.4259, 0.5465], ["O", 0.4014, 0.1396, 0.9577], ["Nb", 0.8885, 0.0682, 0.9118], ["O", 0.7132, 0.2404, 0.8943], ["O", 0.9415, 0.6183, 0.9231], ["O", 0.3446, 0.4152, 0.973], ["O", 0.0928, 0.2345, 0.4483], ["O", 0.8712, 0.3573, 0.8504], ["O", 0.2594, 0.1183, 0.8971], ["O", 0.9826, 0.6656, 0.4723], ["O", 0.8784, 0.0174, 0.7523], ["O", 0.954, 0.4051, 0.9188], ["O", 0.8626, 0.8149, 0.5429], ["O", 0.4664, 0.7269, 0.9558], ["Nb", 0.4131, 0.1239, 0.9119], ["O", 0.5644, 0.2201, 0.6404], ["O", 0.1895, 0.2305, 0.5274], ["O", 0.6729, 0.9308, 0.944], ["O", 0.0915, 0.2477, 0.8195], ["O", 0.3521, 0.8292, 0.5114], ["O", 0.342, 0.4667, 0.6075], ["O", 0.2236, 0.6262, 0.9486], ["O", 0.8207, 0.4816, 0.4739], ["O", 0.9779, 0.9565, 0.6195], ["O", 0.1076, 0.9871, 0.6864], ["Nb", 0.5073, 0.6449, 0.9139], ["O", 0.5454, 0.7943, 0.9006], ["O", 0.256, 0.4336, 0.536], ["O", 0.1626, 0.5759, 0.5903], ["O", 0.9158, 0.0335, 0.6882], ["O", 0.5081, 0.3191, 0.9631], ["O", 0.6692, 0.0882, 0.746], ["Nb", 0.0475, 0.9824, 0.5158], ["O", 0.755, 0.8725, 0.8574], ["O", 0.1991, 0.7456, 0.4676], ["O", 0.7298, 0.9099, 0.7878], ["Nb", 0.3944, 0.8489, 0.9324], ["O", 0.5681, 0.1455, 0.9147], ["Nb", 0.4065, 0.3889, 0.9309], ["O", 0.0146, 0.7542, 0.594], ["Nb", 0.0186, 0.332, 0.6495], ["Nb", 0.9699, 0.2142, 0.4692], ["Nb", 0.0536, 0.0466, 0.6457], ["O", 0.6799, 0.0664, 0.8205], ["Nb", 0.6306, 0.2694, 0.9375], ["O", 0.4232, 0.5275, 0.9179], ["Nb", 0.1882, 0.1891, 0.8488], ["O", 0.0478, 0.2096, 0.5824], ["O", 0.9741, 0.3817, 0.688], ["Nb", 0.7994, 0.0771, 0.5579], ["O", 0.7404, 0.4478, 0.8918], ["O", 0.197, 0.0565, 0.9675], ["Nb", 0.4616, 0.8978, 0.49], ["O", 0.0327, 0.6057, 0.9888], ["O", 0.1781, 0.9386, 0.49], ["O", 0.6208, 0.2388, 0.8347], ["O", 0.7078, 0.0543, 0.5217], ["O", 0.9232, 0.0676, 0.824], ["O", 0.2411, 0.2834, 0.5912]]}, "structure_after_r2scan": {"lattice_angstrom": [[13.113, 0.0, 0.0], [0.0, 13.113, 0.0], [0.0, 0.0, 38.52]], "sites_fractional": [["In", 0.9464, 0.9707, 0.4329], ["In", 0.2291, 0.2877, 0.4253], ["In", 0.9412, 0.4676, 0.4389], ["In", 0.2252, 0.745, 0.4148], ["In", 0.512, 0.0158, 0.4183], ["In", 0.7331, 0.2613, 0.433], ["In", 0.5078, 0.5157, 0.4147], ["In", 0.7254, 0.7316, 0.4223], ["Sb", 0.1012, 0.3981, 0.3823], ["Sb", 0.3627, 0.1421, 0.3884], ["Sb", 0.1041, 0.892, 0.385], ["Sb", 0.3711, 0.6349, 0.3782], ["Sb", 0.6325, 0.3769, 0.3815], ["Sb", 0.869, 0.1302, 0.3846], ["Sb", 0.6266, 0.8757, 0.3797], ["Sb", 0.8756, 0.6169, 0.3881], ["In", 0.0013, 0.2466, 0.342], ["In", 0.2491, 0.0052, 0.3425], ["In", 0.9995, 0.7487, 0.3421], ["In", 0.2455, 0.497, 0.3401], ["In", 0.4975, 0.2497, 0.3417], ["In", 0.7581, 0.0052, 0.3402], ["In", 0.5022, 0.7536, 0.3381], ["In", 0.7561, 0.5048, 0.34], ["Sb", 0.125, 0.125, 0.2979], ["Sb", 0.375, 0.375, 0.2979], ["Sb", 0.125, 0.625, 0.2979], ["Sb", 0.375, 0.875, 0.2979], ["Sb", 0.625, 0.125, 0.2979], ["Sb", 0.875, 0.375, 0.2979], ["Sb", 0.625, 0.625, 0.2979], ["Sb", 0.875, 0.875, 0.2979], ["In", 0.0, 0.0, 0.2553], ["In", 0.25, 0.25, 0.2553], ["In", 0.0, 0.5, 0.2553], ["In", 0.25, 0.75, 0.2553], ["In", 0.5, 0.0, 0.2553], ["In", 0.75, 0.25, 0.2553], ["In", 0.5, 0.5, 0.2553], ["In", 0.75, 0.75, 0.2553], ["Sb", 0.125, 0.375, 0.2128], ["Sb", 0.375, 0.125, 0.2128], ["Sb", 0.125, 0.875, 0.2128], ["Sb", 0.375, 0.625, 0.2128], ["Sb", 0.625, 0.375, 0.2128], ["Sb", 0.875, 0.125, 0.2128], ["Sb", 0.625, 0.875, 0.2128], ["Sb", 0.875, 0.625, 0.2128], ["In", 0.0, 0.25, 0.1702], ["In", 0.25, 0.0, 0.1702], ["In", 0.0, 0.75, 0.1702], ["In", 0.25, 0.5, 0.1702], ["In", 0.5, 0.25, 0.1702], ["In", 0.75, 0.0, 0.1702], ["In", 0.5, 0.75, 0.1702], ["In", 0.75, 0.5, 0.1702], ["Sb", 0.125, 0.125, 0.1277], ["Sb", 0.375, 0.375, 0.1277], ["Sb", 0.125, 0.625, 0.1277], ["Sb", 0.375, 0.875, 0.1277], ["Sb", 0.625, 0.125, 0.1277], ["Sb", 0.875, 0.375, 0.1277], ["Sb", 0.625, 0.625, 0.1277], ["Sb", 0.875, 0.875, 0.1277], ["In", 0.9987, 0.0016, 0.082], ["In", 0.2461, 0.2551, 0.0863], ["In", 0.996, 0.5051, 0.0856], ["In", 0.2532, 0.743, 0.0837], ["In", 0.5026, 0.9993, 0.0868], ["In", 0.7619, 0.2396, 0.0839], ["In", 0.4983, 0.5024, 0.083], ["In", 0.7484, 0.7546, 0.0855], ["Sb", 0.1335, 0.3867, 0.0436], ["Sb", 0.3598, 0.1087, 0.0473], ["Sb", 0.1175, 0.8582, 0.0396], ["Sb", 0.3686, 0.6167, 0.0371], ["Sb", 0.6156, 0.3511, 0.0442], ["Sb", 0.8737, 0.116, 0.034], ["Sb", 0.6313, 0.8921, 0.0408], ["Sb", 0.8393, 0.5989, 0.0481], ["In", 0.012, 0.2607, 0.0017], ["In", 0.2777, 0.9573, 0.0032], ["In", 0.9705, 0.7216, 0.0096], ["In", 0.2288, 0.4991, 0.9885], ["In", 0.4977, 0.2009, 0.004], ["In", 0.7097, 0.0124, 0.9837], ["In", 0.5079, 0.7534, 0.005], ["In", 0.7632, 0.4033, 0.9956], ["O", 0.9181, 0.8486, 0.8049], ["Nb", 0.6173, 0.4304, 0.8611], ["O", 0.2519, 0.8313, 0.9309], ["Nb", 0.8852, 0.7576, 0.4996], ["Nb", 0.1423, 0.3383, 0.509], ["O", 0.9211, 0.3445, 0.6148], ["O", 0.9088, 0.1874, 0.8997], ["Nb", 0.9504, 0.3153, 0.5678], ["O", 0.0064, 0.0704, 0.4731], ["O", 0.8965, 0.3126, 0.4404], ["O", 0.5509, 0.7883, 0.4979], ["Nb", 0.9351, 0.7527, 0.9108], ["Nb", 0.3525, 0.4613, 0.4903], ["Nb", 0.6379, 0.0746, 0.6234], ["O", 0.5004, 0.3574, 0.8378], ["O", 0.257, 0.5616, 0.4816], ["Nb", 0.8473, 0.8374, 0.7523], ["O", 0.323, 0.2089, 0.8278], ["O", 0.8289, 0.0574, 0.9499], ["O", 0.3961, 0.2428, 0.9053], ["O", 0.7868, 0.9742, 0.5887], ["O", 0.6066, 0.6244, 0.4427], ["Nb", 0.7948, 0.5096, 0.5218], ["O", 0.8336, 0.1713, 0.7117], ["O", 0.7072, 0.1539, 0.5918], ["Nb", 0.6483, 0.1044, 0.8639], ["Nb", 0.925, 0.7004, 0.8135], ["O", 0.4236, 0.9493, 0.9079], ["Nb", 0.966, 0.5024, 0.956], ["O", 0.6283, 0.5939, 0.9334], ["O", 0.0001, 0.4604, 0.8149], ["O", 0.5642, 0.5599, 0.8676], ["O", 0.1059, 0.4391, 0.9531], ["O", 0.8091, 0.7887, 0.6202], ["O", 0.0983, 0.2315, 0.953], ["O", 0.7646, 0.7436, 0.4751], ["O", 0.4575, 0.5856, 0.4947], ["Nb", 0.1232, 0.3577, 0.9111], ["O", 0.7896, 0.0389, 0.8721], ["O", 0.4437, 0.0143, 0.518], ["O", 0.9018, 0.8938, 0.9071], ["Nb", 0.8478, 0.2458, 0.753], ["O", 0.8012, 0.1686, 0.7896], ["Nb", 0.2184, 0.4306, 0.5882], ["O", 0.5048, 0.1769, 0.7804], ["O", 0.1358, 0.394, 0.631], ["Nb", 0.2037, 0.8134, 0.5122], ["O", 0.5775, 0.9746, 0.469], ["O", 0.7807, 0.8763, 0.7115], ["Nb", 0.8056, 0.9469, 0.8231], ["Nb", 0.6534, 0.1495, 0.7757], ["Nb", 0.8421, 0.3182, 0.896], ["O", 0.8541, 0.3866, 0.7684], ["O", 0.6329, 0.1542, 0.9768], ["O", 0.0764, 0.3863, 0.5529], ["O", 0.6695, 0.7071, 0.9891], ["O", 0.8414, 0.5827, 0.8212], ["O", 0.764, 0.7342, 0.9109], ["O", 0.0618, 0.8465, 0.5346], ["O", 0.6664, 0.5931, 0.5214], ["O", 0.1743, 0.6316, 0.8697], ["O", 0.6446, 0.1197, 0.4319], ["Nb", 0.0261, 0.9616, 0.7236], ["O", 0.6079, 0.9642, 0.8736], ["Nb", 0.709, 0.046, 0.4687], ["O", 0.7858, 0.952, 0.4466], ["Nb", 0.1496, 0.1128, 0.9299], ["O", 0.1571, 0.0402, 0.8303], ["Nb", 0.752, 0.6643, 0.9554], ["O", 0.8736, 0.625, 0.527], ["O", 0.63, 0.288, 0.4771], ["Nb", 0.7913, 0.0265, 0.705], ["O", 0.4866, 0.1151, 0.8565], ["Nb", 0.113, 0.6942, 0.5702], ["Nb", 0.1136, 0.6058, 0.4719], ["O", 0.7545, 0.31, 0.9469], ["O", 0.9951, 0.8296, 0.7315], ["O", 0.7208, 0.0302, 0.6637], ["O", 0.1219, 0.6684, 0.5215], ["O", 0.9164, 0.0214, 0.5375], ["O", 0.2223, 0.4941, 0.8109], ["O", 0.4113, 0.4366, 0.4471], ["Nb", 0.6678, 0.8545, 0.8968], ["Nb", 0.4701, 0.224, 0.8248], ["Nb", 0.2123, 0.6933, 0.9112], ["O", 0.4036, 0.9012, 0.4455], ["O", 0.0411, 0.0352, 0.9162], ["O", 0.4638, 0.3948, 0.5173], ["Nb", 0.4623, 0.0842, 0.5592], ["O", 0.9201, 0.3888, 0.9888], ["Nb", 0.1194, 0.5349, 0.8336], ["O", 0.7038, 0.4302, 0.8233], ["Nb", 0.8589, 0.44, 0.8135], ["O", 0.074, 0.755, 0.9192], ["Nb", 0.0378, 0.1007, 0.7983], ["O", 0.9857, 0.2792, 0.5115], ["O", 0.1204, 0.0498, 0.5461], ["O", 0.8556, 0.2129, 0.5549], ["O", 0.2611, 0.3479, 0.4745], ["O", 0.981, 0.1964, 0.7664], ["O", 0.2224, 0.7797, 0.5653], ["O", 0.9337, 0.7239, 0.8633], ["O", 0.5625, 0.3525, 0.9051], ["O", 0.6822, 0.4, 0.5371], ["O", 0.6892, 0.2607, 0.7505], ["O", 0.029, 0.1733, 0.6567], ["O", 0.1687, 0.0679, 0.6178], ["Nb", 0.5776, 0.6499, 0.4906], ["O", 0.0975, 0.0214, 0.7621], ["O", 0.3952, 0.8722, 0.9796], ["Nb", 0.1832, 0.1567, 0.5771], ["O", 0.8159, 0.1557, 0.4704], ["O", 0.952, 0.8762, 0.4791], ["Nb", 0.8868, 0.8512, 0.5923], ["O", 0.8089, 0.5334, 0.9665], ["O", 0.1285, 0.2218, 0.8883], ["O", 0.3331, 0.1024, 0.5732], ["O", 0.2609, 0.3741, 0.9128], ["O", 0.1287, 0.6148, 0.4246], ["O", 0.5322, 0.2033, 0.5465], ["O", 0.0544, 0.655, 0.8076], ["O", 0.8598, 0.702, 0.7664], ["Nb", 0.5826, 0.32, 0.52], ["O", 0.3628, 0.7065, 0.9002], ["O", 0.8802, 0.7464, 0.9634], ["O", 0.0652, 0.4671, 0.4768], ["O", 0.1034, 0.4379, 0.8733], ["O", 0.5394, 0.0091, 0.591], ["O", 0.8751, 0.4295, 0.5514], ["O", 0.4171, 0.1053, 0.9579], ["Nb", 0.8916, 0.0444, 0.9092], ["O", 0.7145, 0.2179, 0.8905], ["O", 0.9365, 0.5973, 0.9213], ["O", 0.3437, 0.3928, 0.9734], ["O", 0.0971, 0.2533, 0.4581], ["O", 0.8737, 0.3361, 0.8487], ["O", 0.2641, 0.0917, 0.8955], ["O", 0.9808, 0.6707, 0.4726], ["O", 0.8953, 0.9914, 0.7492], ["O", 0.9531, 0.3844, 0.9178], ["O", 0.8531, 0.8162, 0.5432], ["O", 0.4741, 0.7129, 0.9529], ["Nb", 0.4196, 0.0995, 0.9121], ["O", 0.558, 0.1604, 0.6423], ["O", 0.1861, 0.2204, 0.5265], ["O", 0.6714, 0.9107, 0.9403], ["O", 0.1009, 0.2182, 0.8209], ["O", 0.3484, 0.8289, 0.513], ["O", 0.3357, 0.4692, 0.6015], ["O", 0.2251, 0.6064, 0.9465], ["O", 0.8203, 0.4774, 0.477], ["O", 0.979, 0.9552, 0.6172], ["O", 0.1204, 0.9715, 0.685], ["Nb", 0.5111, 0.6267, 0.9109], ["O", 0.5545, 0.7688, 0.8949], ["O", 0.2498, 0.4239, 0.5328], ["O", 0.1503, 0.5703, 0.5881], ["O", 0.9337, 0.0097, 0.6859], ["O", 0.5129, 0.3029, 0.962], ["O", 0.684, 0.055, 0.7401], ["Nb", 0.0416, 0.9783, 0.5158], ["O", 0.7609, 0.8508, 0.8535], ["O", 0.1986, 0.7474, 0.4685], ["O", 0.7447, 0.8862, 0.7826], ["Nb", 0.3926, 0.829, 0.9313], ["O", 0.5738, 0.1216, 0.9123], ["Nb", 0.4058, 0.3707, 0.9314], ["O", 0.0018, 0.75, 0.5936], ["Nb", 0.0249, 0.3204, 0.649], ["Nb", 0.9632, 0.2139, 0.4704], ["Nb", 0.0571, 0.0361, 0.6461], ["O", 0.6858, 0.0364, 0.8168], ["Nb", 0.6299, 0.2469, 0.9346], ["O", 0.4291, 0.5095, 0.9193], ["Nb", 0.2035, 0.1583, 0.8486], ["O", 0.0505, 0.2107, 0.585], ["O", 0.9859, 0.3688, 0.6884], ["Nb", 0.7941, 0.0805, 0.5565], ["O", 0.7392, 0.423, 0.8892], ["O", 0.2047, 0.0434, 0.9655], ["Nb", 0.4553, 0.8952, 0.4888], ["O", 0.0312, 0.5872, 0.9869], ["O", 0.1746, 0.9377, 0.4919], ["O", 0.6295, 0.2092, 0.8286], ["O", 0.7019, 0.0556, 0.5203], ["O", 0.934, 0.0414, 0.8233], ["O", 0.243, 0.279, 0.5882]]}, "definitions": "The barrier for holes is the channel's valence edge less the insulator's, and that for electrons is the insulator's conduction edge less the channel's. By our own rule, the glass's valence edge passes over one filled level for every 20 anions, which in oxides usually puts it 0.2 to 0.7 eV under the highest, and with nitrogen can put it further. Its conduction edge passes over up to as many empty levels that are spread over fewer than ten atoms.", "notes_on_the_results": {"caveats": ["The channel has next to no gap in this calculation, and any that the real one has would lower the barrier for electrons."]}, "run_times": ["r²SCAN and HSE06 on the channel's crystal in our DFT code (8 atoms): 59 s on 16 vCPUs (AMD EPYC).", "melt, quench and vibrations of the glass with PET-MAD, 6 runs (98 atoms): 1,696 to 1,790 s each on 4 vCPUs (Intel Xeon).", "r²SCAN relaxation of the glass in our DFT code, 6 runs (98 atoms): 217 to 749 s each on 16 vCPUs (AMD EPYC, Intel Xeon).", "levels of the glass in our DFT code, once with HSE06 and twice with dielectric-dependent PBE0, 6 runs (98 atoms): 242 to 459 s each on 16 vCPUs (AMD EPYC).", "melt and quench of the insulator on the channel with PET-MAD, 10 runs (275 atoms): 759 to 1,732 s each on 16 vCPUs (AMD EPYC, Intel Xeon).", "r²SCAN relaxation of the stack in our DFT code, 10 runs (275 atoms): 591 to 1,367 s each on 16 vCPUs (AMD EPYC, Intel Xeon)."]}